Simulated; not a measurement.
{"formula": "Fe(C7H6O2N)2·2H2O", "space_group": "P2_1/c", "property": "a calculation that gave no result", "of": {"calculation": "an absorption spectrum", "settings": {"gap": "HSE06", "wavelength": 589, "thickness": 500}}, "method": {"name": "an absorption spectrum, for the crystal as relaxed in r²SCAN+rVV10", "program": "dft"}, "notes": ["The remaining notes are on the crystal's structure and ground state.", "Without a U, the gap in r²SCAN+rVV10 of a compound with moments on an open d shell can be several times too narrow.", "r²SCAN+rVV10 can choose the wrong magnetic order, or give one to a crystal that really has none."], "caution": "The crystal's structure or ground state is in some doubt; see the notes after the results.", "structure": {"cell": {"a": 9.113, "b": 8.41, "c": 11.056, "beta": 124.83}, "sites": [["N", "4e", 0.2579, 0.0696, 0.0554], ["H", "4e", 0.0183, 0.1542, 0.2004], ["H", "4e", 0.0899, 0.5151, 0.7872], ["H", "4e", 0.1504, 0.1779, 0.8548], ["H", "4e", 0.1754, 0.0441, 0.64], ["H", "4e", 0.2792, 0.7044, 0.3438], ["H", "4e", 0.3014, 0.0426, 0.5648], ["H", "4e", 0.3898, 0.5335, 0.7611], ["H", "4e", 0.4413, 0.2283, 0.4113], ["Fe", "2a", 0, 0, 0], ["C", "4e", 0.1456, 0.6676, 0.0241], ["C", "4e", 0.2615, 0.5298, 0.1231], ["C", "4e", 0.2735, 0.153, 0.9602], ["C", "4e", 0.4085, 0.6668, 0.3714], ["C", "4e", 0.408, 0.0346, 0.1873], ["C", "4e", 0.4223, 0.5797, 0.2707], ["C", "4e", 0.437, 0.2045, -0.0071], ["O", "4e", 0.0895, 0.0583, 0.2172], ["O", "4e", 0.0962, 0.6672, 0.8914], ["O", "4e", 0.1028, 0.7277, 0.5797]], "relaxed_in": "r²SCAN+rVV10", "starting_structure": "a measured one from the Crystallography Open Database"}, "ground_state": {"method": "r²SCAN+rVV10", "program": "dft", "energy_above_hull_meV_per_atom": 154, "magnetic_order": "ferromagnetic", "kind_of_order_is_decided_in_this_method": false}, "notes_on_the_results": {"notes": ["The electrons settled in another state when the spectrum was calculated.", "The remaining notes are on the crystal's structure and ground state.", "The magnetic order is undecided, since the lowest states are too close to rank with confidence.", "The gap depends on the order: in r²SCAN+rVV10 and on the same k-points, another state, with opposed spins and no net moment, has a gap that is 0.09 eV wider."]}, "run_times": {"this_calculation": ["r²SCAN+rVV10 single point with independent-particle optics (78 atoms, 64 k-points, 325 bands, k·p interpolation between the k-points, spin-polarised): 2.9 min on 16 vCPUs (AMD EPYC).", "r²SCAN+rVV10 single point with independent-particle optics (78 atoms, 64 k-points, 1 k-point for the optics, 102 empty bands, spin-polarised): 6.8 min on 16 vCPUs (AMD EPYC).", "Together these used 2.6 vCPU-hours."]}}